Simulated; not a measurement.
{"formula": "La3NiAl2O9", "space_group": "P321", "property": "magnetic ground state among collinear orders", "method": {"name": "r²SCAN+U (U = 2.4 eV on Ni)", "program": "dft", "known_error": "On oxides and halides with a U in our tests, it told rightly whether a magnet has a net moment or is an antiferromagnet in 158 of 184, missed measured ordered moments by 0.3 μB on average, and gave an order to 10 of 11 that really have none. Its competing phases and elements may have used one too. Put on one zero, their energies agreed within 0.13 meV per atom in nine of ten, but about one magnetic run in fifty ended in another state."}, "notes": ["The moments are spins alone, and a site's is that within a sphere whose radius is about 0.4 of its atom's shortest bond.", "A label such as O1 counts that element's sites, in the structure's order."], "caution": "Some of these results are doubtful; see the notes after them.", "structure": {"cell": {"a": 5.401, "c": 13.138}, "sites": [["La", "1a", 0, 0, 0], ["La", "1b", 0, 0, 0.5], ["La", "2d", "1/3", "2/3", 0.166], ["La", "2d", "1/3", "2/3", 0.6673], ["Ni", "2d", "1/3", "2/3", 0.9143], ["Al", "2c", 0, 0, 0.2532], ["Al", "2d", "1/3", "2/3", 0.4174], ["O", "3e", 0.4576, 0, 0], ["O", "3f", 0.5346, 0, 0.5], ["O", "6g", 0.1209, 0.7938, 0.8308], ["O", "6g", 0.1311, 0.3332, 0.3344]], "relaxed_in": "r²SCAN+U (U = 2.4 eV on Ni)", "starting_structure": "a calculated one from the Open Quantum Materials Database"}, "values": {"magnetic_order": "ferromagnetic", "kind_of_order_is_decided_in_this_method": false, "net_moment_μB_per_formula_unit": 1.0, "magnetisation_T": 0.07, "site_moments_μB": {"Ni": 1.16, "O1": -0.13}, "list_of_orders": [{"order": "parallel spins", "energy_meV_per_magnetic_atom": 0}, {"order": "spins opposed in none of the Ni–Ni pairs at 3.85 Å and all at 11.33 Å", "energy_meV_per_magnetic_atom": 0.1}, {"order": "spins opposed in 1/6 of the Ni–Ni pairs at 3.85 Å and 5/6 at 11.33 Å", "energy_meV_per_magnetic_atom": 53}, {"order": "spins opposed in 1/3 of the Ni–Ni pairs at 3.85 Å and 1/3 at 11.33 Å", "energy_meV_per_magnetic_atom": 94}, {"order": "spins opposed in all of the Ni–Ni pairs at 3.85 Å and none at 11.33 Å", "energy_meV_per_magnetic_atom": 450}]}, "ground_state": {"method": "r²SCAN+U", "program": "dft", "energy_above_hull_meV_per_atom": 11}, "notes_on_the_results": {"notes": ["By their coarse meshes of k-points, the list's energies can be several meV off.", "The magnetic order is undecided, since the lowest states are too close to rank with confidence. One of them has opposed spins and no net moment, and the values are for another. The pairs that O bridges at over 140° are Ni–O–Ni at 3.85 Å (166°).", "This is the lowest state found from ten collinear starts. The list's distances and energies, per Ni, are from rougher runs with fewer k-points, on the structure relaxed from parallel spins. With the full k-points, and relaxed only where that promised a gain, the best other state lies within 0.1 meV per Ni of it. The list leaves out further states, from +94 up.", "The Ni ions lie on a symmetry axis and, by a rough count from the net moment, may have their d level partly filled, and no run started from a Jahn–Teller distortion that alternates from ion to ion. So r²SCAN+U could have missed a gap that needs such a distortion, or an order of the orbitals or charges.", "The electrons with a U may settle in several states, and this is the lowest that a search found in this cell.", "It is a half-metal, with its gap in the minority spin.", "The crystal comes out as a metal with its U, which suits insulators: a U favours moments, and an order of charges or orbitals that would open a gap can be missed."]}}